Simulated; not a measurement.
{"formula": "MgMnI4", "space_group": "R-3m", "property": "band gap", "method": {"name": "HSE06, without phonons or spin–orbit coupling, but for the values that name the coupling", "program": "dft", "known_error": "We have no test on such magnets, and in our tests on 44 magnetic insulators of 3d metals HSE06 missed the measured gap by 0.7 eV on average."}, "notes": ["The least direct gap is taken within one spin.", "Excitations within a partly filled d shell can absorb light far below this gap.", "That is with the moments along c, and is only an estimate, since a magnet's band edges may be other states in the two methods.", "Coordinates of k are in the reciprocal axes of the conventional cell.", "The remaining notes are on the crystal's structure and ground state.", "r²SCAN+U+rVV10 can choose the wrong magnetic order, or give one to a crystal that really has none."], "caution": "The crystal's structure or ground state is in some doubt; see the notes after the results.", "structure": {"cell": {"a": 4.149, "c": 41.223}, "sites": [["Mg", "3a", 0, 0, 0], ["Mn", "3b", 0, 0, 0.5], ["I", "6c", 0, 0, 0.2071], ["I", "6c", 0, 0, 0.3739]], "relaxed_in": "r²SCAN+U+rVV10 (U = 1.7 eV on Mn)", "starting_structure": "a calculated one, made by putting other elements into a structure from the Materials Project or the Crystallography Open Database and relaxing it with the learned potential PET-OMat"}, "values": {"band_gap_eV": 3.28, "gap_type": "between opposite spins", "valence_top_at": "zone-boundary point k = (0, 0, 1.5)", "conduction_bottom_at": "zone-boundary point k = (0, 0.5, 1)", "least_direct_gap_eV": 4.1, "least_direct_gap_at": "zone-boundary point k = (0, 0.5, 1)", "band_gap_with_spin_orbit_eV": 2.97, "sizes_of_the_largest_moments_within_atomic_spheres_μB": {"Mn": 4.63}}, "ground_state": {"method": "r²SCAN+U+rVV10", "program": "dft", "energy_above_hull_meV_per_atom": 0, "band_gap_eV": 2.84, "band_gap_with_spin_orbit_eV": 2.52, "magnetic_order": "ferromagnetic", "kind_of_order_is_decided_in_this_method": false}, "notes_on_the_results": {"notes": ["The valence top is in the majority spin, and the conduction bottom in the other.", "The gap with spin–orbit coupling is HSE06's, less the 0.31 eV that the coupling takes from the gap in r²SCAN+U+rVV10 on this structure.", "The remaining notes are on the crystal's structure and ground state.", "The magnetic order is undecided, since the lowest states are too close to rank with confidence."]}, "run_times": {"this_property": ["HSE06 single point with band energies (6 atoms, 49 k-points, bands at 4 k-points, spin-polarised): 24 s on 16 vCPUs (AMD EPYC).", "PBEsol+U single point (6 atoms, 16 k-points, spin-polarised): 6 s on 4 vCPUs (Intel Xeon).", "HSE06 single point (6 atoms, 49 k-points, spin-polarised): 13 s on 16 vCPUs (AMD EPYC).", "Together these used 10 vCPU-minutes."]}}